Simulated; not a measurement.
{"step": "SiHCl3* → SiCl3* + H*", "covered_by": "PF3*, 3 in the cell, or 2.6 a nm²", "face": "NiSi(111)", "about": "Part of a network of reactions for the thermal atomic layer deposition of NiSi on itself. The slab was cut from the crystal at rev-vdW-DF2's lattice (a = 5.156, b = 3.364, c = 5.600 Å), and is 8.2 Å thick, with its lowest 57% of atoms held and Ni and Si outermost. In rev-vdW-DF2 it had the lowest surface energy, by only 1 to 3%, of 39 endings of 9 low-index faces that aren't polar, each in its smallest cell, at chemical potentials midway between those of the film's equilibria with its two neighbouring solids. In rev-vdW-DF2's tests of this slab with Cl, CO and an adatom, a finer k-mesh than the energies' moved an energy of adsorption by up to 0.01 eV (0.8%), a wider cell (where the site was the same) by 0.009 eV (0.7%), and more held layers by 0.03 eV (2.3%), where the percentages are of those energies' mean size.", "method": "Plane-wave PAW DFT in our DFT code. rev-vdW-DF2 made the structures and vibrations, from starts that learned potentials proposed, and r²SCAN+rVV10, optB88-vdW and RPBE are single points on those structures. optB88-vdW is close kin to rev-vdW-DF2, so their agreement shows little. RPBE has no dispersion, so it binds large fragments too weakly, to the slab and to each other. A star marks what is adsorbed. Energies are electronic, with no zero-point energy unless they say so. PET-MAD ran with D3 dispersion. The slab is Ni42Si48, with its lowest 51 atoms held, in a cell of 1.16 nm² by 27.5 Å, with a dipole correction. Its k-mesh is 2×2 shifted for structures and 3×3 shifted for energies, which are extrapolated from a Gaussian smearing of 0.2 eV. Each energy had a search for lower electronic states. rev-vdW-DF2's also tested for a magnet, and the other methods have spin only where it found one. In a bond or a structure the slab's atoms are marked (s) and the layer's (l), and z is from the slab's highest atom under the layer alone. Atoms count as bonded within 1.22 times the sum of their covalent radii plus 0.1 Å, and hollows of different stacking aren't told apart. Wavenumbers are with the slab held still, so by the reduced mass the stretch of a bond to one of its atoms is too low, by up to about half where that atom is much the lighter. The layer is held still too, so the stretch of a heavy atom's bond to one of its light atoms can be several times too low. The layer's copies are spectators, and whatever the equation names is added to them. Every structure has that same count, which stay whole on the slab but are arranged anew, and its energy is taken against the layer alone, as its own search arranged it, which needn't be the lowest way. What is added can squeeze the spectators into the rest of a small cell, which can cost more than on a wide face at this coverage. Only a metal atom that is added, bare or in a complex, may bond to spectators, and not if one of its ligands is their like. Any other bond to one counts as another species, and so as another step. Whether such a layer would form, or last at a process's temperature, isn't tested here. Each reactant and product is at its lowest found, in a cell of its own with the whole layer. But SiHCl3* was sought by landing the free molecule, so a lower form may lie behind a barrier. A path may pass through such a form, and the values still count from the given one.", "the_layer_alone_in_rev-vdW-DF2": {"copies_by_their_bonds": {"P to 1 Ni": 3}}, "search": "The learned potential PET-MAD began 18 scans and 40 guesses with the bonds half made, tried tops in 96 further arrangements of the spectators, and refined the lowest. DFT tried 2 of its lowest paths, and a lower one may exist. Moves between sites, of the spectators too, are taken to be faster than the step.", "known_errors": ["Against 15 barriers of small molecules on Ru, Rh, Ir and NiAl, derived from measurements (three are those of functionals that match molecular beams, one of them RPBE), the mean absolute error was 0.41 eV (46% of the mean size) in rev-vdW-DF2, 0.50 (55%) in r²SCAN+rVV10, 0.35 (39%) in optB88-vdW and 0.16 (18%) in RPBE. On average rev-vdW-DF2 put the 7 from the gas 0.56 eV (77%) too low, the 5 splittings on the surface 0.29 eV (31%) too low and the 3 recombinations 0.28 eV (22%) too high. In rev-vdW-DF2, 29 differences between them of over 0.2 eV (0.87 on average) were 58% off, and 86% had the right sign. So rev-vdW-DF2 missed our pass mark (0.2 eV and 25%, with differences under 50% off and 85% right in sign). RPBE met it. Trends between faces are barely tested. No measured case had a halogen, a precursor or a large ligand, or was on Mo or a silicide.", "That check is of clean faces. Among spectators only two values were checked, water's binding among O on Ru and CO's barrier to burning among O on Rh (with 0.44 of a layer, against the measured 0.5), and the mean absolute error was 0.18 eV (20% of the mean size) in rev-vdW-DF2, 0.33 (37%) in r²SCAN+rVV10, 0.18 (21%) in optB88-vdW and 0.27 (30%) in RPBE. These are too few for a pass.", "A lower arrangement may exist. A fragment that is no step's reactant has seldom had such a start.", "Of 161 random states and tops on covered faces, a search twice as long from another seed found one lower by over 0.1 eV for 29 (18%), by 1.12 eV at most, and only a higher one for 25. It found one for 1 of the 2 that had none.", "In 14 random cases with no spin in the narrower cells, VASP's r²SCAN+rVV10 gave the saddles' heights over their two ends within 0.008 eV of this program's on average (1.0% of their mean size), and 0.04 eV at worst."], "outcome": "The top is a saddle that was converged on DFT's forces, with a negative curvature along its mode. DFT relaxations from its two sides gave the structures before and after it. Those could stop at 0.05 eV/Å, so either may be a shelf and no true minimum.", "top_above_the_reactants_eV": {"covered": {"rev-vdW-DF2": 0.81, "r²SCAN+rVV10": 0.81, "optB88-vdW": 0.85, "RPBE": 1.46, "range": "0.65 eV, 66% of their mean size (0.04 eV without RPBE)"}, "clean": {"rev-vdW-DF2": 0.3, "r²SCAN+rVV10": 0.28, "optB88-vdW": 0.36, "RPBE": 0.51}}, "top_above_the_free_molecule_eV": {"covered": {"rev-vdW-DF2": 0.45, "r²SCAN+rVV10": 0.41, "optB88-vdW": 0.35, "RPBE": 1.74, "range": "1.39 eV, 188% of their mean size (0.10 eV without RPBE)", "signs": "agree"}, "clean": {"rev-vdW-DF2": -0.11, "r²SCAN+rVV10": -0.15, "optB88-vdW": -0.13, "RPBE": 0.72}}, "rise_of_the_top_from_the_clean_face_eV": {"rev-vdW-DF2": 0.55, "r²SCAN+rVV10": 0.56, "optB88-vdW": 0.48, "RPBE": 1.02, "range": "0.54 eV, 83% of their mean size (0.08 eV without RPBE)", "signs": "agree"}, "rates": {"about": "By transition-state theory, at kT/h over the highest in free energy of the top and the two sides, with no tunnelling, diffusion or count of equivalent paths. Where two fragments meet, a constant is per site, and is to be multiplied by both coverages. The adsorbate's atoms vibrate harmonically on a rigid slab, with imaginary modes and those under 50 cm⁻¹ raised to that, which understates the entropy of what is loosely bound. They leave out the layer's own vibrations and the entropy of its arrangements. The products apart have no energy here, so no rise to them is counted.", "°C": [200, 300, 400], "forward": {"rev-vdW-DF2_zero_point_change_to_the_top_eV": -0.08, "rev-vdW-DF2_prefactor_over_the_top_at_300_°C_per_s": "5.6e+11", "log10_rate_constant_per_s": {"rev-vdW-DF2": [4.0, 5.3, 6.3], "r²SCAN+rVV10": [4.0, 5.3, 6.3], "optB88-vdW": [3.5, 4.9, 6.0], "RPBE": [-3.0, -0.4, 1.4], "range": [7.0, 5.7, 4.9], "range_without_RPBE": [0.5, 0.4, 0.3]}}, "from_the_gas": {"about": "Of an ideal gas that is trapped at every collision, and then either leaves or takes this step, on 15 sites a nm². It assumes a free way to where the path begins, which may be a ready hole in the layer, so the real chance may be orders of magnitude lower.", "collisions_per_site_and_s_at_10_Pa": [6900.0, 6300.0, 5800.0], "log10_chance_per_collision_if_the_way_in_is_free": {"rev-vdW-DF2": [-8.8, -7.9, -7.2], "r²SCAN+rVV10": [-8.4, -7.6, -7.0], "optB88-vdW": [-7.7, -7.0, -6.5], "RPBE": [-22.6, -19.2, -16.9], "range": [14.9, 12.2, 10.4], "range_without_RPBE": [1.1, 0.9, 0.7]}}}, "in_rev-vdW-DF2": {"apart": {"SiHCl3*": "no bond to the slab", "H*": "H to 1 Si"}, "along_the_path": {"before": {"eV_against_the_top_on_the_structures_mesh": -0.82, "parting_Si2–H3_Å": 1.48, "bonded": "it lies clear of the slab"}, "top": {"eV_against_the_top_on_the_structures_mesh": 0.0, "parting_Si2–H3_Å": 1.59, "bonded": "no bond to the slab"}, "after": {"eV_against_the_top_on_the_structures_mesh": -1.02, "parting_Si2–H3_Å": 2.7, "bonded": "Si to 1 Si; H to 1 Si"}}, "at_the_top": {"bonds_to_the_slab_Å": "none, and the nearest contact is 1.98 Å", "own_bonds_Å": {"Cl1–Si2": 2.07, "Si2–H3": 1.59, "Si2–Cl4": 2.09, "Si2–Cl5": 2.07}, "bader_charge_e": -0.21, "bader_charges_e": {"Cl1": -0.71, "Si2": 2.48, "H3": -0.55, "Cl4": -0.71, "Cl5": -0.72}, "work_function_eV": {"the_layer_alone": 5.04, "with_it": 5.26}, "wavenumbers_cm-1": "230i 39 59 68 92 105 154 179 194 349 499 524 582 764 1316", "to_the_nearest_spectators_Å": ["Cl5–F(l) 3.00", "Cl5–P(l) 3.50", "Cl4–P(l) 3.60"], "structure_Å": "Cl1 0.00 0.00 4.14; Si2 -0.43 -1.27 2.56; H3 -0.44 -0.17 1.41; Cl4 0.58 -3.03 3.05; Cl5 -2.42 -1.79 2.74; F(l) -2.93 1.14 3.08; P(l) -4.34 -4.64 2.09; P(l) 3.55 -1.29 1.99"}}, "notes": ["In RPBE the reactant lies above the free molecule at this structure, so barriers and rates from that state mean little there."], "run_times": ["a search for a fragment's layers with the learned potential PET-MAD (126 atoms): 3,081 s on 16 vCPUs (AMD EPYC).", "anneals by molecular dynamics, and relaxations with a learned potential, and not DFT (102 atoms): 28 s on one shared H100.", "relaxations with a learned potential, and not DFT (102 atoms): 2 s on one shared H100.", "rev-vdW-DF2 relaxation of a slab in our DFT code, 5 runs (102 atoms): 90 to 136 s each on 16 vCPUs (AMD EPYC).", "rev-vdW-DF2 single point on a slab in our DFT code, with a search for lower electronic states, 4 runs (102 to 107 atoms): 22 to 690 s each on 16 vCPUs (AMD EPYC, Intel Xeon).", "a search for a fragment's poses with the learned potential PET-MAD (95 atoms): 574 s on 16 vCPUs (AMD EPYC).", "a search for a step's saddles with the learned potential PET-MAD, 2 runs (95 to 107 atoms): 1,332 to 3,003 s each on 16 vCPUs (AMD EPYC).", "a search for a fragment's poses among spectators with the learned potential PET-MAD (107 atoms): 465 s on 16 vCPUs (AMD EPYC).", "rev-vdW-DF2 search for a saddle and its ends in our DFT code, with the learned potential PET-MAD choosing the steps (107 atoms): 2,165 s on 16 vCPUs (Intel Xeon).", "r²SCAN+rVV10 single point on a slab in our DFT code, with a search for lower electronic states, 2 runs (102 to 107 atoms): 221 to 429 s each on 16 vCPUs (AMD EPYC, Intel Xeon).", "optB88-vdW single point on a slab in our DFT code, with a search for lower electronic states, 2 runs (102 to 107 atoms): 88 to 190 s each on 16 vCPUs (Intel Xeon).", "RPBE single point on a slab in our DFT code, with a search for lower electronic states, 2 runs (102 to 107 atoms): 67 to 80 s each on 16 vCPUs (Intel Xeon).", "rev-vdW-DF2 force constants of an adsorbate by finite differences in our DFT code (107 atoms): 2,185 s on 16 vCPUs (Intel Xeon)."]}